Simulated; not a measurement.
{"formula": "Sm3MnAlS7", "space_group": "P6_3", "property": "electronic permittivity and Born charges", "method": {"name": "HSE06 perturbation theory, with the ions held, on the structure from r²SCAN, in its magnetic order", "program": "our DFT code", "known_error": "In our tests of HSE06 on 15 magnetic insulators, beside four in which it gave no value or didn't finish, the electronic permittivity was typically 6% from the measured one, and no crystal's mean error was much over 10%, except in two compounds of Eu, whose values were 20 and 51% too high, but no tested crystal had 4f in the core."}, "notes": ["The indices and the reflectance, at normal incidence, hold well below the gap and above the vibrations, and the polarisability is by Clausius and Mossotti's relation. A single permittivity is a mean over directions, and the single index and the reflectance follow from the mean electronic permittivity. The principal indices are listed lowest first, and the birefringence is their spread.", "Tensors have x along a and y in the plane of a and b, and a Born tensor is that of the atom at its site's listed position, with a row for each direction of the field. An element's sites are numbered in the structure's order.", "The structure's stability wasn't tested in HSE06.", "The remaining notes are on the crystal's structure and ground state.", "Sm is calculated as trivalent, with its 4f electrons held in the core, so their moment and levels are left out. Its PAW file is pslibrary's, regenerated with an added f projector that was set by agreement with VASP.", "Sm's empty 4f level may really lie below the conduction band, and narrow the gap.", "r²SCAN can choose the wrong magnetic order, or give one to a crystal that really has none."], "caution": "Some of these results are doubtful; see the notes after them.", "values": {"electronic_permittivity": 6.32, "refractive_index": 2.51, "principal_refractive_indices": [2.505, 2.505, 2.529], "birefringence": 0.023, "reflectance_below_the_gap": 0.185, "electronic_polarisability_Å3_per_formula_unit": 39.5, "electronic_permittivity_tensor": [[6.28, 0, 0], [0, 6.28, 0], [0, 0, 6.39]], "born_charges_e": [{"site": "Sm", "mean": 4.08, "tensor": [[3.55, -0.13, 0.19], [-0.05, 4.92, 0.52], [0.2, 0.07, 3.76]]}, {"site": "Mn", "mean": 2.23, "tensor": [[1.95, -0.01, 0], [0.01, 1.95, 0], [0, 0, 2.81]]}, {"site": "Al", "mean": 2.61, "tensor": [[2.4, 0.05, 0], [-0.05, 2.4, 0], [0, 0, 3.02]]}, {"site": "S1", "mean": -2.35, "tensor": [[-2.2, -0.02, 0], [0.02, -2.2, 0], [0, 0, -2.65]]}, {"site": "S2", "mean": -2.31, "tensor": [[-2.54, 0.23, 0.23], [0.25, -2.4, -0.14], [0.37, -0.13, -2.0]]}, {"site": "S3", "mean": -2.59, "tensor": [[-2.7, -0.05, 0.13], [-0.14, -2.26, -0.42], [0.06, -0.22, -2.82]]}]}, "structure": {"cell": {"a": 9.856, "c": 6.156}, "sites": [["Sm", "6c", 0.15, 0.3784, 0], ["Mn", "2a", 0, 0, 0.3104], ["Al", "2b", "1/3", "2/3", 0.4221], ["S", "2b", "1/3", "2/3", 0.784], ["S", "6c", 0.0954, 0.5745, 0.2715], ["S", "6c", 0.0991, 0.2397, 0.5751]], "relaxed_in": "r²SCAN", "starting_structure": "a calculated one from the Materials Project"}, "ground_state": {"method": "r²SCAN", "program": "our DFT code", "energy_above_hull_meV_per_atom": 0, "magnetic_order_without_4f_moments": "antiferromagnetic"}, "notes_on_the_results": {"notes": ["The field's k-mesh was a little too coarse. So HSE06's response is corrected by half of the change that PBEsol+U shows from that mesh to a converged one, since HSE06's electronic permittivity changed by about that share in our tests. Uncorrected, the mean electronic permittivity is 6.21.", "The remaining notes are on the crystal's structure and ground state.", "Without a U, the gap in r²SCAN of a compound with moments on an open d shell can be several times too narrow."]}, "run_times": {"this_property": ["Our DFT code, HSE06 single point (24 atoms, 12 k-points, spin-polarised): 4.3 min on 16 vCPUs (AMD EPYC).", "Our DFT code, HSE06 DFPT permittivity and Born charges with their ground state (24 atoms, 12 k-points, spin-polarised): 34 min on 32 vCPUs (Intel Xeon).", "Our DFT code, PBEsol+U single point (24 atoms, 36 k-points, spin-polarised): 53 s on 4 vCPUs (AMD EPYC).", "Our DFT code, PBEsol+U single point (24 atoms, 96 k-points, spin-polarised): 30 s on 16 vCPUs (AMD EPYC).", "Our DFT code, PBEsol+U single point with band energies, 3 runs (24 atoms, 96 k-points, spin-polarised): from 86 s (bands at 93 k-points) to 92 s (bands at 61 k-points) on 16 vCPUs (AMD EPYC), summing to 4.4 min.", "Our DFT code, PBEsol+U DFPT permittivity and Born charges with their ground state (24 atoms, 12 k-points, spin-polarised): 99 s on 16 vCPUs (AMD EPYC).", "Our DFT code, PBEsol+U DFPT permittivity and Born charges with their ground state (24 atoms, 45 k-points, 288-point k-mesh for the field's response in a reduced basis, spin-polarised): 6.8 min on 32 vCPUs (Intel Xeon).", "Together these used 25 vCPU-hours."]}}